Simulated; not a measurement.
{"formula": "La2IrPdAs2O2", "space_group": "P-4m2", "property": "surface energy and work function", "of": {"face": "(0 0 1)", "terminations": ["La, with 2 O at 1.17 Å beneath it as cut", "As, with IrPd at 1.31 Å beneath it as cut"]}, "method": {"name": "r²SCAN on a slab", "program": "dft", "known_error": "In our r²SCAN tests, work functions were 0.2 eV too low on average and up to 0.7 (37 faces of 16 crystals), and five elements' mean surface energies within 21% of measurement; compounds' are untested."}, "notes": ["The surface stress is rough: in our test on one face of a metal, it went from 0.8 to 1.9 N/m with the mesh and the thickness.", "The cut breaks 22.7 La–As (3.44 Å) bonds per nm², for the two new faces together.", "The slab's two sides differ, so its energy and stress are their means, and any pair of numbers is in the order of the terminations.", "The slab is bare and stoichiometric. A learned potential (PET-OMat) chose its cut and starting positions, from which r²SCAN relaxed it, with its middle held. A reconstruction may have been missed, and no other thickness was tried.", "The values leave out spin–orbit coupling."], "values": {"mean_surface_energy_J_per_m2": 0.99, "work_function_eV": [3.27, 4.43], "mean_tensile_surface_stress_averaged_over_directions_N_per_m": 0.3, "outer_atoms_move_out_from_slab_middle_A": [{"La": -0.25}, {"As": -0.02}]}, "structure": {"cell": {"a": 4.193, "c": 8.443}, "sites": [["La", "2g", 0, 0.5, 0.3618], ["Ir", "1a", 0, 0, 0], ["Pd", "1b", 0.5, 0.5, 0], ["As", "2g", 0, 0.5, 0.8451], ["O", "1c", 0.5, 0.5, 0.5], ["O", "1d", 0, 0, 0.5]], "relaxed_in": "r²SCAN", "starting_structure": "a calculated one from the Open Quantum Materials Database", "slab": {"atoms": 16, "thickness_A": 16.9, "surface_cell": {"a": 4.19, "b": 4.19, "gamma": 90.0}}}, "ground_state": {"method": "r²SCAN", "program": "dft", "energy_above_hull_meV_per_atom": 29, "magnetic_order": "none"}, "run_times": {"this_property": ["The learned potential PET-OMat, first guess at the structure, which DFT may not use (8 atoms): 13 s on 4 vCPUs (AMD EPYC).", "The learned potential PET-OMat, screening and relaxations of candidate slabs, 3 runs (at most 112 atoms): from 29 s (1 face) to 4.8 min (13 faces) on 16 vCPUs (AMD EPYC), summing to 6.1 min.", "r²SCAN relaxation in a fixed cell, 3 runs (cell with vacuum): from 22 s (16 atoms, 81 k-points, 5 steps) to 2.1 min (32 atoms, 36 k-points, 6 steps) on 16 vCPUs, summing to 3.5 min.", "r²SCAN single point, 3 runs (cell with vacuum): from 20 s (16 atoms, 169 k-points) to 39 s (32 atoms, 65 k-points) on 16 vCPUs (AMD EPYC), summing to 95 s.", "r²SCAN single point, 3 runs (8 atoms): from 72 s (1,352 k-points) to 3.2 min (1,430 k-points) on 4 vCPUs (Intel Xeon), summing to 6.5 min.", "Together these used 3.5 vCPU-hours.", "These runs were for 3 cuts of its faces together."]}}